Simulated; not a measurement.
{"formula": "LaMg2Ag2Sn2", "space_group": "R-3m", "property": "Mössbauer parameters", "of": {"nucleus": "119Sn"}, "method": {"name": "r²SCAN", "program": "dft", "known_error": "In our tests its isomer shifts missed 27 measured ones by 0.12 mm/s on average, and its splittings were typically a quarter off, and too large for tin(II)."}, "notes": ["The parameters are for atoms at rest. Velocities are for the γ ray of 23.87 keV. The splitting has the sign of eQVzz, for the excited level's tabulated quadrupole moment Q of −132 mb (Stone, IAEA, INDC(NDS)-0833, 2021).", "The isomer shift is against CaSnO₃ or SnO₂, from the density at the nucleus by a straight line that is fitted to the measured shifts of 27 sites. How well it ranks similar crystals hasn't been tested.", "Spin–orbit coupling is left out, which can move the gradients at and beside Sn. In our tests it moved some heavy elements' by next to nothing, and Bi's in Bi₂Se₃ by over half."], "values": {"sites": {"Sn": {"isomer_shift_mm_per_s": 1.9, "quadrupole_splitting_mm_per_s": -0.28, "Vzz_1e21_V_per_m2": 3.37, "asymmetry": 0, "Vzz_axis": "along c (towards a neighbouring Mg)"}}}, "structure": {"cell": {"a": 4.671, "c": 25.812}, "sites": [["La", "3a", 0, 0, 0], ["Mg", "6c", 0, 0, 0.139], ["Ag", "6c", 0, 0, 0.4421], ["Sn", "6c", 0, 0, 0.2589]], "relaxed_in": "r²SCAN", "starting_structure": "a calculated one from the Alexandria database"}, "ground_state": {"method": "r²SCAN", "program": "dft", "energy_above_hull_meV_per_atom": 14, "magnetic_order": "none"}, "notes_on_the_results": {"notes": ["By Löwdin's projections, Sn's valence shell holds 1.54 s and 3.64 p electrons, of which the p orbital along the axis of Vzz holds 1.20 electrons, and the two across it 1.22 each on average. These counts move charge from anions to cations, so they compare only between sites with like neighbours, and to about 0.03 electron. In our tests an imbalance of under 0.2 electron followed the gradient poorly. In a few test crystals an s electron was worth about +3.6 mm/s of shift, and a p electron −0.4."]}, "run_times": {"this_property": ["r²SCAN single point with electric field gradients (7 atoms, 2,916 k-points): 12 s on 16 vCPUs (AMD EPYC).", "r²SCAN single point with electric field gradients (7 atoms, 1,323 k-points): 24 s on 4 vCPUs (AMD EPYC).", "r²SCAN single point (7 atoms, 578 k-points): 24 s on 4 vCPUs (AMD EPYC).", "Together these used 6.4 vCPU-minutes."]}}